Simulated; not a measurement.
{"material": "amorphous SiO₂/largely crystalline HfO₂ with an oxide layer of 75% Ho and 25% Ce", "family": "dipole layers between amorphous silica and largely crystalline hafnia", "design": {"dopant": "Ho", "codopant": "Ce", "share": 25}, "added_cations_1e14_per_cm2": {"Ce": 1.81, "Ho": 5.44}, "method": "Learned potentials made this structure. NEP89 quenched the two films, and PET-MAD relaxed them, and then, with every mass set to 25 u, melted the middle of the stack at 5000 K, held it at 3200 K for 4.5 ps, cooled it to 1400 K in 9 ps and then to 100 K, and relaxed it. r²SCAN in our DFT code at 500 eV (PAW, Γ point, dipole correction) then relaxed it for up to 12 steps, towards 0.12 eV/Å. Atoms tagged 0 stayed where the potentials put them, and those tagged 2 moved as one body. The undoped stacks' and crystalline oxides' values were calculated beforehand in our DFT code, with the same PAW files. A threshold shift is the vacuum step of a blank, which is the same stack with a layer of HfO₂, less this stack's. The learned potential is poor for open 4f shells, so it melted Y in place of Ho, and only the DFT relaxation tells the two apart. There Ho is trivalent, with its 4f electrons held in the core, so their levels are left out of the gap.", "check_against_measurements": "This method missed its check: for six elements, differences between mean shifts were 0.32 V off, where 0.25 was allowed and predicting no change gives 0.44. That supports a large change's direction, and not its size. The other quantities are unchecked. No measured shift was compared for Ce. No measured shift was compared for Ho.", "limits": "There is no silicon channel, gate metal or fixed charge, and the layer was put at the interface by hand. The potentials have no explicit long-range electrostatics. PET-MAD's energies favour large dipoles more than r²SCAN's do, so it probably exaggerates differences between layers. The slab's free faces can set its gap. The melt's height is fixed by an assumed volume for each oxide, which the added thickness mostly repeats.", "note": "This is one small glass. Its step scatters from glass to glass by 0.6 to 1.2 V, depending on the layer, so only the mean of many is a prediction. A state's shares are as our DFT code divides it among the atoms, and another division would give other shares.", "caution": "Some of these results are doubtful; see the notes after them.", "zero_of_the_shifts": "The blank only adds HfO₂ to HfO₂, which should shift nothing, yet its vacuum step lies 0.26 ± 0.05 V from that of the stack with no layer, for an unknown cause. So the zero of these shifts is unsure by about that much, and those from the blank were mostly more negative than the measured ones.", "threshold_shift_of_all_cells_V": {"mean": -0.411, "standard_error": 0.067, "cells": 126, "mean_from_the_stack_with_no_layer": -0.133}, "r2SCAN": {"vacuum_step_hafnia_less_silica_eV": -0.923, "slab_gap_eV": 1.123, "highest_filled_state_shares": {"O": 0.96, "Si": 0.0, "Hf": 0.04, "Ho": 0.0, "Ce": 0.0}, "lowest_empty_state_shares": {"O": 0.04, "Si": 0.0, "Hf": 0.0, "Ho": 0.0, "Ce": 0.95}, "threshold_shift_V": -0.917, "largest_force_left_eV_per_angstrom": 0.093, "dopants": {"Ce": {"effective_coordination_number": 5.08, "oxygen_bond_angstrom": 2.254, "share_of_its_oxygens_on_Si": 0.18, "share_of_its_oxygens_on_Hf": 0.73}, "Ho": {"effective_coordination_number": 5.6, "oxygen_bond_angstrom": 2.268, "share_of_its_oxygens_on_Si": 0.39, "share_of_its_oxygens_on_Hf": 0.79}}, "Si_O_Si_bridges": 40, "oxygens_on_one_Si": 16, "O_O_bonds": 0}, "structure_from_the_learned_potentials": {"cell_angstrom": [10.5, 10.5, 30.0], "elements": "O Si O Si O O Si Si O Si O Si O O O O Si O O O O Si Si O O O Si O O O O O Si O O O O Si O O O O Si O O Si Si Si O O O Si O O Si O O O O O O Si Si O O O O O Si Si Si Si O Hf O O Hf O O O Hf Hf O O O Hf O Hf O Hf O O Hf O O O O Hf O O O O O Hf Hf O O Hf Hf O O Hf Hf O Hf O O Hf O O O O O O O O Hf O Hf O Hf O O O O O O Hf O O O Hf Hf Hf O O O Ho O Ce Ho O Ce O O O O Ho Ho O Ho O O O Ho", "tags": "001110000111110001010111100110010101011101101011111100110110000000000011112222222112121111212222121111112121222222222121111222211122121211112111111111111111111111111", "positions_angstrom": [[10.264, 2.8, 5.753], [2.263, 7.018, 7.297], [4.667, 2.933, 13.699], [8.007, 0.029, 12.204], [3.723, 8.656, 10.511], [3.798, 2.827, 8.542], [10.419, 5.594, 7.792], [8.931, 3.667, 6.261], [3.517, 6.931, 6.294], [4.059, 9.459, 11.868], [5.731, 1.966, 9.989], [4.198, 2.494, 10.046], [8.396, 7.577, 14.643], [5.188, 10.44, 11.33], [2.628, 7.058, 8.878], [5.298, 7.05, 8.118], [6.586, 6.3, 8.71], [9.429, 9.806, 12.523], [7.691, 7.498, 8.775], [8.876, 6.536, 10.901], [1.378, 5.684, 7.114], [8.755, 2.88, 11.736], [5.483, 9.856, 16.776], [8.968, 2.496, 10.166], [0.691, 0.51, 11.072], [4.754, 1.205, 6.601], [3.985, 2.627, 6.938], [7.558, 0.043, 10.617], [8.06, 1.638, 12.543], [5.816, 10.239, 8.571], [1.142, 0.468, 6.383], [4.472, 8.474, 13.084], [9.658, 3.0, 8.823], [2.776, 10.296, 12.435], [2.437, 2.69, 6.389], [2.184, 2.36, 12.574], [10.167, 6.987, 8.569], [7.545, 5.715, 11.411], [4.044, 3.635, 11.207], [6.982, 9.676, 13.108], [7.506, 3.908, 5.475], [1.16, 8.338, 10.884], [6.09, 0.374, 10.055], [3.308, 9.922, 7.693], [10.131, 3.309, 12.346], [5.055, 7.336, 6.531], [0.423, 9.638, 10.214], [9.064, 7.532, 9.603], [6.447, 5.734, 10.211], [9.454, 6.57, 16.706], [9.439, 9.046, 9.968], [3.443, 3.424, 12.722], [1.452, 8.335, 6.789], [1.031, 9.946, 8.789], [2.566, 7.531, 10.465], [3.09, 1.355, 10.378], [5.306, 8.948, 6.307], [2.756, 6.624, 11.78], [6.981, 6.417, 12.726], [5.923, 6.235, 5.665], [10.247, 4.506, 8.975], [1.723, 9.815, 7.368], [6.281, 4.722, 6.236], [6.855, 5.044, 7.726], [4.933, 3.802, 6.308], [8.547, 2.899, 7.644], [9.44, 5.187, 6.571], [0.447, 2.175, 8.238], [0.943, 2.064, 6.668], [4.836, 10.209, 7.265], [2.123, 1.041, 11.624], [8.568, 6.116, 15.404], [4.061, 9.363, 17.34], [2.4, 5.923, 20.308], [0.675, 6.296, 24.461], [0.67, 8.738, 24.523], [9.424, 2.35, 24.1], [2.421, 6.346, 22.503], [4.17, 6.295, 24.46], [2.422, 1.098, 22.519], [2.421, 7.592, 24.092], [6.326, 7.997, 13.902], [9.731, 4.153, 18.556], [9.421, 9.07, 22.71], [0.712, 4.341, 16.109], [5.924, 2.35, 24.1], [2.236, 0.314, 18.694], [5.706, 3.705, 20.338], [7.796, 4.405, 20.653], [4.028, 5.1, 17.478], [5.918, 6.35, 22.502], [1.998, 5.139, 18.417], [0.674, 4.933, 22.985], [2.422, 3.816, 22.703], [7.672, 8.738, 24.525], [0.672, 3.495, 24.519], [7.789, 9.753, 20.922], [9.422, 7.594, 24.093], [5.744, 4.823, 18.668], [1.435, 8.522, 17.693], [8.444, 7.318, 19.051], [9.221, 9.825, 18.601], [3.185, 6.162, 16.003], [0.185, 0.626, 19.021], [4.172, 10.185, 23.001], [0.549, 10.16, 20.816], [9.424, 6.346, 22.506], [3.1, 6.778, 13.867], [7.673, 10.186, 23.003], [5.923, 3.821, 22.706], [7.673, 1.053, 24.478], [2.422, 2.348, 24.101], [0.672, 10.185, 23.002], [9.426, 3.816, 22.701], [7.675, 4.932, 22.982], [0.675, 1.051, 24.477], [4.17, 8.736, 24.521], [9.689, 3.502, 20.417], [4.173, 1.05, 24.476], [8.819, 4.858, 14.456], [4.131, 5.032, 20.911], [5.129, 4.093, 16.045], [2.751, 4.664, 13.489], [5.923, 9.074, 22.713], [7.676, 3.495, 24.516], [5.922, 1.102, 22.519], [5.921, 7.592, 24.092], [0.397, 1.48, 17.214], [1.106, 3.32, 17.675], [0.835, 6.437, 14.228], [4.172, 4.932, 22.984], [2.421, 9.071, 22.71], [6.442, 2.085, 19.482], [9.423, 1.097, 22.52], [3.703, 6.904, 18.915], [7.67, 6.298, 24.456], [3.778, 9.99, 20.648], [2.77, 1.231, 20.458], [0.64, 4.903, 20.895], [6.696, 9.95, 17.88], [4.171, 3.493, 24.517], [4.138, 2.321, 15.686], [7.482, 0.464, 19.447], [2.947, 8.781, 19.06], [10.201, 9.418, 15.587], [6.249, 8.778, 15.788], [3.169, 3.186, 17.351], [8.479, 8.714, 16.843], [4.083, 2.55, 20.375], [9.643, 8.258, 20.458], [0.528, 4.265, 13.964], [1.036, 2.419, 19.813], [0.075, 8.47, 13.721], [9.073, 1.693, 19.718], [2.146, 8.522, 14.628], [5.315, 0.81, 16.088], [5.035, 6.361, 14.241], [1.196, 6.581, 16.687], [7.889, 5.387, 18.31], [2.489, 1.464, 15.256], [1.814, 10.175, 16.222], [7.68, 4.144, 11.852], [7.16, 5.772, 16.156], [1.465, 7.688, 20.191], [6.293, 4.621, 14.29]]}, "structure_after_r2SCAN": {"cell_angstrom": [10.5, 10.5, 30.0], "elements": "O Si O Si O O Si Si O Si O Si O O O O Si O O O O Si Si O O O Si O O O O O Si O O O O Si O O O O Si O O Si Si Si O O O Si O O Si O O O O O O Si Si O O O O O Si Si Si Si O Hf O O Hf O O O Hf Hf O O O Hf O Hf O Hf O O Hf O O O O Hf O O O O O Hf Hf O O Hf Hf O O Hf Hf O Hf O O Hf O O O O O O O O Hf O Hf O Hf O O O O O O Hf O O O Hf Hf Hf O O O Ho O Ce Ho O Ce O O O O Ho Ho O Ho O O O Ho", "tags": "001110000111110001010111100110010101011101101011111100110110000000000011112222222112121111212222121111112121222222222121111222211122121211112111111111111111111111111", "positions_angstrom": [[10.264, 2.8, 5.753], [2.263, 7.018, 7.297], [4.776, 2.804, 13.625], [8.059, -0.039, 12.2], [3.799, 8.573, 10.518], [3.798, 2.827, 8.542], [10.419, 5.594, 7.792], [8.931, 3.667, 6.261], [3.517, 6.931, 6.294], [4.128, 9.39, 11.868], [5.765, 1.937, 9.982], [4.228, 2.452, 10.027], [8.528, 7.448, 14.572], [5.233, 10.401, 11.34], [2.628, 7.058, 8.878], [5.298, 7.05, 8.118], [6.586, 6.3, 8.71], [9.486, 9.746, 12.532], [7.691, 7.498, 8.775], [8.912, 6.469, 10.858], [1.378, 5.684, 7.114], [8.806, 2.798, 11.71], [5.621, 9.632, 16.742], [8.97, 2.426, 10.134], [0.737, 0.466, 11.093], [4.754, 1.205, 6.601], [3.985, 2.627, 6.938], [7.59, -0.01, 10.615], [8.112, 1.572, 12.542], [5.816, 10.239, 8.571], [1.142, 0.468, 6.383], [4.556, 8.393, 13.07], [9.658, 3.0, 8.823], [2.831, 10.211, 12.412], [2.437, 2.69, 6.389], [2.257, 2.276, 12.591], [10.167, 6.987, 8.569], [7.595, 5.635, 11.368], [4.071, 3.591, 11.181], [7.041, 9.589, 13.091], [7.506, 3.908, 5.475], [1.218, 8.319, 10.88], [6.123, 0.348, 10.059], [3.308, 9.922, 7.693], [10.215, 3.204, 12.254], [5.055, 7.336, 6.531], [0.456, 9.607, 10.223], [9.067, 7.516, 9.599], [6.462, 5.71, 10.206], [9.599, 6.344, 16.581], [9.472, 9.008, 10.002], [3.535, 3.322, 12.701], [1.452, 8.335, 6.789], [1.031, 9.946, 8.789], [2.605, 7.489, 10.465], [3.138, 1.297, 10.366], [5.306, 8.948, 6.307], [2.767, 6.56, 11.765], [7.082, 6.323, 12.703], [5.923, 6.235, 5.665], [10.247, 4.506, 8.975], [1.723, 9.815, 7.368], [6.281, 4.722, 6.236], [6.855, 5.044, 7.726], [4.933, 3.802, 6.308], [8.547, 2.899, 7.644], [9.44, 5.187, 6.571], [0.447, 2.175, 8.238], [0.943, 2.064, 6.668], [4.836, 10.209, 7.265], [2.182, 0.97, 11.62], [8.704, 5.959, 15.272], [4.176, 9.128, 17.237], [2.58, 5.63, 20.196], [0.877, 5.957, 24.32], [0.872, 8.399, 24.382], [9.626, 2.011, 23.959], [2.622, 6.006, 22.362], [4.372, 5.956, 24.319], [2.624, 0.758, 22.378], [2.622, 7.252, 23.951], [6.413, 7.886, 13.849], [9.9, 3.908, 18.415], [9.623, 8.731, 22.568], [0.868, 4.095, 15.971], [6.125, 2.011, 23.959], [2.398, 0.041, 18.586], [5.911, 3.459, 20.181], [7.988, 4.152, 20.508], [4.187, 4.902, 17.366], [6.12, 6.01, 22.361], [2.138, 4.908, 18.282], [0.876, 4.593, 22.843], [2.623, 3.476, 22.562], [7.874, 8.399, 24.384], [0.874, 3.155, 24.378], [7.991, 9.437, 20.791], [9.623, 7.254, 23.952], [5.941, 4.592, 18.523], [1.551, 8.256, 17.638], [8.614, 7.076, 18.867], [9.364, 9.59, 18.49], [3.304, 5.988, 15.928], [0.346, 0.383, 18.9], [4.374, 9.845, 22.86], [0.693, 9.812, 20.655], [9.626, 6.006, 22.365], [3.195, 6.657, 13.831], [7.875, 9.847, 22.862], [6.125, 3.481, 22.564], [7.875, 0.713, 24.336], [2.624, 2.008, 23.96], [0.874, 9.845, 22.86], [9.627, 3.477, 22.56], [7.877, 4.593, 22.841], [0.877, 0.712, 24.336], [4.372, 8.397, 24.38], [9.866, 3.251, 20.275], [4.375, 0.711, 24.335], [8.96, 4.726, 14.305], [4.305, 4.715, 20.758], [5.285, 3.919, 15.936], [2.857, 4.565, 13.458], [6.125, 8.735, 22.572], [7.877, 3.156, 24.374], [6.124, 0.762, 22.378], [6.123, 7.253, 23.951], [0.586, 1.226, 17.104], [1.279, 3.086, 17.536], [0.952, 6.306, 14.217], [4.373, 4.592, 22.843], [2.623, 8.731, 22.569], [6.662, 1.85, 19.325], [9.625, 0.758, 22.379], [3.865, 6.65, 18.818], [7.872, 5.958, 24.314], [3.951, 9.71, 20.524], [2.97, 0.981, 20.329], [0.848, 4.598, 20.754], [6.806, 9.646, 17.875], [4.373, 3.154, 24.376], [4.337, 2.099, 15.615], [7.659, 0.205, 19.36], [3.093, 8.515, 18.976], [10.314, 9.231, 15.587], [6.389, 8.566, 15.752], [3.343, 2.98, 17.229], [8.582, 8.442, 16.809], [4.305, 2.252, 20.185], [9.84, 7.998, 20.311], [0.642, 4.164, 13.85], [1.221, 2.147, 19.69], [0.163, 8.368, 13.712], [9.256, 1.436, 19.616], [2.229, 8.406, 14.565], [5.525, 0.607, 16.091], [5.134, 6.227, 14.164], [1.315, 6.335, 16.616], [8.068, 5.134, 18.153], [2.731, 1.183, 15.2], [1.964, 9.96, 16.198], [7.735, 4.068, 11.806], [7.3, 5.604, 16.028], [1.622, 7.39, 20.118], [6.387, 4.505, 14.2]]}, "notes_on_the_results": {"known_limit": "Where our DFT code holds a lanthanide's 4f shell in the core, it uses pslibrary's PAW files with an added f projector. That projector was set by agreement with VASP, so a repeat in VASP isn't wholly independent. "}, "run_times": ["melt and quench of 2 cells with the learned potential PET-MAD, 64 runs (165 atoms): 2,097 to 5,542 s each on 4 vCPUs (AMD EPYC, Intel Xeon).", "r²SCAN relaxation in our DFT code, 128 runs (165 atoms): 341 to 6,477 s each on 16 vCPUs (AMD EPYC, Intel Xeon).", "HSE06 single point in our DFT code, 4 runs (165 atoms): 601 to 777 s each on 16 vCPUs (AMD EPYC)."]}